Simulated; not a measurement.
{"formula": "Sr2YAgSe4", "space_group": "P2/m", "property": "spin–orbit splittings at the band edges", "method": {"name": "r²SCAN with spin–orbit coupling", "program": "dft", "known_error": "In our tests on 11 semiconductors with no atom heavier than tellurium, r²SCAN's split-off energies were typically 5% under the measured ones (in Carrier and Wei, arXiv:cond-mat/0403409), while its gaps are usually too narrow, and its spin splittings have had only one test against measurement (Sakano et al., arXiv:1205.3005)."}, "notes": ["The bands, and so the gap, were made self-consistent with spin–orbit coupling, with no atom moved.", "The crystal has an inversion, which with time reversal keeps every level twofold, so no band's spins are split.", "Coordinates of k are in the reciprocal axes of the conventional cell.", "The remaining notes are on the crystal's structure and ground state.", "r²SCAN+rVV10 puts Cu's and Ag's filled d levels too high, so such a compound's gap is typically 0.6 to 1.1 eV too narrow, and can close."], "values": {"r²SCAN_gap_without_the_coupling_eV": 1.04, "r²SCAN_gap_with_the_coupling_eV": 1.03, "valence_top_at": "zone-boundary point k = (0, 0, 0.5)", "conduction_bottom_at": "Γ", "valence_spin_splitting_meV": 0, "valence_spin_splitting_coefficient_α_eV_Å": 0, "conduction_spin_splitting_meV": 0, "conduction_spin_splitting_coefficient_α_eV_Å": 0}, "structure": {"cell": {"a": 7.297, "b": 4.254, "c": 7.368, "beta": 109.83}, "sites": [["Ag", "1a", 0, 0, 0], ["Sr", "1e", 0.5, 0.5, 0], ["Sr", "1g", 0.5, 0, 0.5], ["Y", "1f", 0, 0.5, 0.5], ["Se", "2m", 0.2319, 0, 0.7361], ["Se", "2n", 0.2276, 0.5, 0.249]], "relaxed_in": "r²SCAN+rVV10", "starting_structure": "a calculated one from the Alexandria database"}, "ground_state": {"method": "r²SCAN+rVV10", "program": "dft", "energy_above_hull_meV_per_atom": 77, "magnetic_order": "none"}, "notes_on_the_results": {"notes": ["Without the coupling, neither edge is a threefold level that lies clear of the other bands, so no split-off energy is given."]}, "run_times": {"this_property": ["r²SCAN single point, 2 runs (8 atoms): 7 s (48 k-points) and 17 s (180 k-points) on 4 vCPUs (AMD EPYC).", "r²SCAN single point with band energies, 4 runs (8 atoms, 48 k-points): from 8 s (bands at 11 k-points) to 24 s (bands at 115 k-points) on 4 vCPUs (AMD EPYC), summing to 55 s.", "r²SCAN+SOC single point with band energies (8 atoms, 48 k-points, with a search for the band edges over many further k-points): 13 s on 16 vCPUs (AMD EPYC).", "Together these used 8.7 vCPU-minutes."]}}